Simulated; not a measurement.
{"formula": "SrRh2Ga2", "space_group": "P4/nmm", "property": "orbital make-up of the electronic states", "method": {"name": "r²SCAN, with Löwdin's projections of the states", "program": "our DFT code", "known_error": "In our tests on 61 crystals, our DFT code and VASP agreed within 0.05 eV on a centre and 1 point on a share nine times in ten, but another choice of orbitals often changes a share by 10 to 60% of itself, and typically moves a centre by 0.1 eV, or by 0.3 for an early metal's d and 0.7 for a metal's p."}, "notes": ["Our DFT code projects the states on free atoms' orbitals, made orthogonal by Löwdin's method, and our own script averages over energy, so counts and shares are approximate.", "A shell's centre is the mean energy of the middle 80% of its filled states, over all its element's atoms, and its marks are the means around their 10% and 90% points. Its count includes its share of the bonds, so a formally empty shell has one too.", "Energies are from the Fermi level, and states are counted down to −12 eV, or −17 for Ga 4s and Ga 4p. A shell may have gaps between its marks, so its centre is a mean and needn't be a level. Weight in a distant band can pull a mark far out, and the centre too.", "Densities of states are of both spins, and are converged to about 5%, except beside narrow peaks and in dips. Those at the Fermi level are averaged over about 0.1 eV, so beside a steep edge they take in its tail.", "The rest of the states lies in shells that aren't named, such as most elements' outer s, or in no orbital, as between the atoms. Most metals' empty p shells aren't projected on, so their neighbours' counts and shares take in part of that weight.", "The empty d shell of Sr is projected on for the shares, and not for the counts.", "The d shell of Sr is wide enough to take in part of the neighbours' states, so its weight at the Fermi level can be too high."], "caution": "The crystal's structure or ground state is in some doubt; see the notes after the results.", "structure": {"origin_choice": 2, "cell": {"a": 4.367, "c": 9.956}, "sites": [["Sr", "2c", 0.25, 0.25, 0.2397], ["Rh", "2a", 0.75, 0.25, 0], ["Rh", "2c", 0.25, 0.25, 0.622], ["Ga", "2b", 0.75, 0.25, 0.5], ["Ga", "2c", 0.25, 0.25, 0.8793]], "relaxed_in": "r²SCAN", "starting_structure": "a calculated one from the Open Quantum Materials Database"}, "values": {"filled_shells": {"Rh 4d": {"electrons_per_atom": 8.6, "centre_eV": -2.25, "lower_mark_eV": -3.9, "upper_mark_eV": -1.2}, "Ga 4s": {"electrons_per_atom": 1.3, "centre_eV": -6.66, "lower_mark_eV": -8.1, "upper_mark_eV": -2.8}, "Ga 4p": {"electrons_per_atom": 2.1, "centre_eV": -2.84, "lower_mark_eV": -5.3, "upper_mark_eV": -0.6}}, "states_at_the_fermi_level_per_eV_per_atom": 0.38, "mean_states_per_eV_per_atom_in_ranges_from_the_fermi_level": {"−1.5 to 0 eV": 0.64, "−0.3 to 0 eV": 0.36, "0 to 0.3 eV": 0.38, "0 to 1.5 eV": 0.47}, "shares_at_the_fermi_level_percent": {"Ga 4p": 38, "Rh 4d": 37, "Sr 4d": 12, "Ga 4s": 6, "the rest": 7}, "states_at_the_fermi_level_per_eV_per_atom_of_its_element": {"Sr 4d": 0.23, "Rh 4d": 0.35, "Ga 4s": 0.055, "Ga 4p": 0.36}}, "ground_state": {"method": "r²SCAN", "program": "our DFT code", "energy_above_hull_meV_per_atom": 39, "magnetic_order": "none"}, "notes_on_the_results": {"notes": ["Within 1.5 eV of the Fermi level the density of states, per eV and atom and averaged over about 0.1 eV, is highest (1.99) at the lower end of that range. Within 1.5 eV of the Fermi level it is lowest (0.31) at −0.60 eV.", "The remaining notes are on the crystal's structure and ground state.", "The crystal lies 39 meV per atom above another structure of this formula, one from the Materials Project in space group Fddd."]}, "run_times": {"this_property": ["Our DFT code, r²SCAN single point with density of states, 2 runs (10 atoms, 256 k-points, 1,575-point k-mesh for the density of states): 25 to 26 s each on 16 vCPUs (Intel Xeon).", "Of these, the runs added for the analysis of the shells (methods run: r²SCAN) used 6.9 vCPU-minutes.", "Of these, the runs added for the analysis of the Fermi level (methods run: r²SCAN) used 6.7 vCPU-minutes.", "A calculation may also rest on runs that weren't added for it."]}}